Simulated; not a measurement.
{"formula": "C6H6N2S", "space_group": "P2_1/c", "property": "spin–orbit splittings at the band edges", "method": {"name": "r²SCAN with spin–orbit coupling", "program": "dft", "known_error": "In our tests on 11 semiconductors with no atom heavier than tellurium, r²SCAN's split-off energies were typically 5% under the measured ones (in Carrier and Wei, arXiv:cond-mat/0403409), while its gaps are usually too narrow, and its spin splittings have had only one test against measurement (Sakano et al., arXiv:1205.3005)."}, "notes": ["The bands, and so the gap, were made self-consistent with spin–orbit coupling, with no atom moved.", "The crystal has an inversion, which with time reversal keeps every level twofold, so no band's spins are split.", "Coordinates of k are in the reciprocal axes of the conventional cell.", "The remaining notes are on the crystal's structure and ground state.", "In a crystal of molecules, the gap in r²SCAN+rVV10 was typically 35 to 45% narrower than by G₀W₀ in our tests."], "structure": {"cell": {"a": 5.724, "b": 7.379, "c": 15.293, "beta": 107.02}, "sites": [["C", "4e", 0.0102, 0.2223, 0.0793], ["C", "4e", 0.0535, 0.0386, 0.1218], ["C", "4e", 0.0819, 0.2528, 0.8449], ["C", "4e", 0.1368, 0.0833, 0.8852], ["C", "4e", 0.1597, 0.7064, 0.2009], ["C", "4e", 0.3373, 0.6628, 0.7042], ["H", "4e", 0.2122, 0.5765, 0.2336], ["H", "4e", 0.2044, 0.0657, 0.5492], ["H", "4e", 0.225, 0.1479, 0.3502], ["H", "4e", 0.3226, 0.0458, 0.9219], ["H", "4e", 0.3741, 0.2523, 0.6044], ["H", "4e", 0.5277, 0.6917, 0.7392], ["N", "4e", 0.2109, 0.1873, 0.5819], ["N", "4e", 0.2875, -0.0003, 0.1658], ["S", "4e", 0.271, 0.6939, 0.9676]], "relaxed_in": "r²SCAN+rVV10", "starting_structure": "a measured one from the Crystallography Open Database"}, "values": {"r²SCAN_gap_without_the_coupling_eV": 2.46, "r²SCAN_gap_with_the_coupling_eV": 2.46, "valence_top_at": "Γ", "conduction_bottom_at": "near k = (0.21, 0.17, −0.58)", "valence_spin_splitting_meV": 0, "valence_spin_splitting_coefficient_α_eV_Å": 0, "conduction_spin_splitting_meV": 0, "conduction_spin_splitting_coefficient_α_eV_Å": 0}, "ground_state": {"method": "r²SCAN+rVV10", "program": "dft", "energy_above_hull_meV_per_atom": 187, "magnetic_order": "none"}, "notes_on_the_results": {"notes": ["Without the coupling, neither edge is a threefold level that lies clear of the other bands, so no split-off energy is given.", "The remaining notes are on the crystal's structure and ground state.", "Its volume ends 8% smaller than in the measured structure from which it began. The calculation leaves out thermal and zero-point expansion."]}, "run_times": {"this_property": ["r²SCAN single point, 2 runs (60 atoms): 9 s (16 k-points) and 17 s (60 k-points) on 16 vCPUs (Intel Xeon).", "r²SCAN single point with band energies, 2 runs (60 atoms, 16 k-points): 17 s (bands at 20 k-points) and 22 s (bands at 56 k-points) on 16 vCPUs (Intel Xeon).", "r²SCAN+SOC single point with band energies (60 atoms, 16 k-points, with a search for the band edges over many further k-points): 25 s on 16 vCPUs (Intel Xeon).", "Together these used 24 vCPU-minutes."]}}